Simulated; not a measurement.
{"formula": "SrCrF6", "space_group": "R-3", "property": "magnetic ordering temperature, exchange couplings and magnons", "method": {"name": "r²SCAN+U (U = 1 eV on Cr) fit to collinear orders' energies, with a classical Monte Carlo", "program": "The DFT code and UppASD 6.0.2", "known_error": "On oxides and fluorides with a U it was mostly too low, and came within a quarter of the measured ordering temperature for 7 of 9 in our first test but only 1 of 11 in a second, where it gave 0.1 to 2 times the measured one, and it was far too high for a ferromagnetic iodide."}, "notes": ["These values belong to the calculated collinear order, which may well not be the real one, and another order would have others.", "The couplings are from the energies of collinear orders, with the relaxed crystal held. 14 runs were made, in cells of up to 32 atoms. The k-meshes have 24 to 60 points.", "The Curie–Weiss temperature is much rougher than an ordering temperature, and can have the wrong sign where couplings compete.", "A coupling's neighbours are the number of such pairs that an atom of its first site has, on average.", "With the same couplings, quantum spins S would have mean-field and Curie–Weiss temperatures (S + 1)/S times as large as these classical ones.", "With a U the couplings and magnons may still be too strong. Classical spins order too low, which can hide that in the temperature.", "The remaining notes are on the crystal's structure and ground state.", "In our tests on five chlorides and bromides, the gap in r²SCAN with a U was up to 1.5 eV too narrow. We have tested no fluoride, whose gap may be several eV too narrow.", "r²SCAN+U can choose the wrong magnetic order, or give one to a crystal that really has none."], "caution": "The crystal's structure or ground state is in some doubt; see the notes after the results.", "values": {"curie_temperature_K": 2.1, "mean_field_temperature_K": 2.7, "curie_weiss_temperature_K": 2.7, "model_keeps_the_order": true, "magnon_bandwidth_meV": 0.94, "spin_wave_stiffness_meV_Å2": 3.5, "exchange_stiffness_pJ_per_m": 0.02, "mean_spins_with_what_they_induce_μB": {"Cr": 2.0}, "chief_couplings": [{"pair": "Cr–Cr", "distance_Å": 5.29, "neighbours": 6, "J_meV": 0.06}, {"pair": "Cr–Cr", "distance_Å": 5.79, "neighbours": 6, "J_meV": 0.06}, {"pair": "Cr–Cr", "distance_Å": 7.84, "neighbours": 6, "J_meV": 0.0}]}, "structure": {"cell": {"a": 5.292, "c": 14.748}, "sites": [["Sr", "3a", 0, 0, 0], ["Cr", "3b", 0, 0, 0.5], ["F", "18f", 0.0227, 0.291, 0.4278]], "relaxed_in": "r²SCAN+U (U = 1 eV on Cr)", "starting_structure": "a calculated one from the Open Quantum Materials Database"}, "ground_state": {"method": "r²SCAN+U", "program": "dft", "energy_above_hull_meV_per_atom": 31, "magnetic_order": "ferromagnetic", "kind_of_order_is_decided_in_this_method": false}, "notes_on_the_results": {"notes": ["They are fitted to E = −Σ J e·e over pairs of unit vectors, so a positive J favours parallel spins. There are 4 couplings, out to 9.2 Å, which take in those of longer bonds. Of the couplings, 1 is too small to tell from none, and taken as none. The fit misses the energies by 0.00 meV per spin, where those energies span 0.47 meV per spin.", "All of one atom's couplings add up to: Cr +0.69 meV.", "In the model this order is stable against every small turn, so no spiral, canting or other order lies lower.", "The magnons are from linear spin-wave theory without anisotropy. Their stiffness is the geometric mean of three principal values that run from 3.3 to 3.9 meV Å².", "The remaining notes are on the crystal's structure and ground state.", "The crystal's relaxation began in space group P-1 with 8 atoms in the primitive cell, and ended within 0.03 Å of the higher symmetry of space group R-3.", "The crystal lies 31 meV per atom above another structure of this formula, one from the Materials Project in space group C2/m.", "The magnetic order is undecided, since the lowest states are too close to rank with confidence.", "The gap depends on the order: in r²SCAN+U and on the same k-points, another state, with opposed spins and no net moment, has a gap that is 0.09 eV wider."]}, "run_times": {"this_property": ["r²SCAN+U single point, 14 runs (spin-polarised): from 9 s (16 atoms, 48 k-points) to 29 s (32 atoms, 24 k-points) on 16 vCPUs (Intel Xeon), summing to 4.8 min.", "UppASD, classical Heisenberg Monte Carlo temperature scan with the model's ground state and spin waves (1 spin and 9 couplings per cell, supercells of some thousands of spins): 26 s on 16 vCPUs (AMD EPYC).", "Together these used 83 vCPU-minutes."]}}